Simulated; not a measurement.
{"formula": "Li2NiP2", "space_group": "P4/mbm", "property": "electric field gradients and quadrupole couplings", "method": {"name": "r²SCAN", "program": "our DFT code", "known_error": "In our tests on 74 crystals, 83 quadrupole couplings of various elements lay typically 10% from the measured ones, and within 25% four times in five, though small ones can be far off."}, "notes": ["The gradients are for atoms at rest. Vzz is the tensor's principal value of largest size. A coupling is the size of eQVzz/h, for the isotope's tabulated quadrupole moment Q (Stone, IAEA, INDC(NDS)-0833, 2021).", "The gradient at Ni is less sure than the known error says. In our repeats of gradients over 0.3 × 10²¹ V/m² that passed our other checks, our DFT code's and VASP's sizes differed by over a quarter at 17 of 48 sites of Ni and 12 of 44 of Ir, against 4% of all others."], "caution": "Some of these results are doubtful; see the notes after them.", "values": {"sites": {"Li": {"Vzz_1e21_V_per_m2": -0.02}, "Ni": {"Vzz_1e21_V_per_m2": -8.14, "asymmetry": 0.0, "isotope": "61Ni", "quadrupole_coupling_size_MHz": 31.9, "highest_NQR_line_MHz": 16.0}, "P": {"Vzz_1e21_V_per_m2": 6.98, "asymmetry": 0.57}}}, "structure": {"cell": {"a": 5.691, "c": 4.136}, "sites": [["Li", "4g", 0.1725, 0.6725, 0], ["Ni", "2b", 0, 0, 0.5], ["P", "4h", 0.3615, 0.8615, 0.5]], "relaxed_in": "r²SCAN", "starting_structure": "a calculated one from the Alexandria database"}, "ground_state": {"method": "r²SCAN", "program": "our DFT code", "energy_above_hull_meV_per_atom": 10, "magnetic_order": "none"}, "notes_on_the_results": {"notes": ["At Ni and P, a coarser mesh of k-points may change the gradient by up to a quarter, or by 0.04 × 10²¹ V/m² where it is small.", "At Li the asymmetry comes out as 0.97, with Vzz along c, and 7Li's coupling and highest NQR line as 0.019 and 0.011 MHz. Only Vzz is given as a value, and it shows only that the gradient is near zero, since in a metal so small a one may be mostly the k-mesh's noise.", "Where the asymmetry is near 1, Vzz's sign and axis say little.", "The remaining notes are on the crystal's structure and ground state.", "The crystal lies 10 meV per atom above another structure of this formula, one from our own calculations in space group P2_1/c."]}, "run_times": {"this_property": ["Our DFT code, r²SCAN single point with electric field gradients (10 atoms, 2,800 k-points): 18 s on 16 vCPUs (Intel Xeon).", "Our DFT code, r²SCAN single point with electric field gradients (10 atoms, 1,408 k-points): 21 s on 4 vCPUs (Intel Xeon).", "Together these used 6.2 vCPU-minutes."]}}